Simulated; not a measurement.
{"material": "amorphous SiO₂/largely crystalline HfO₂ with an oxide layer of 75% Sr and 25% Ho", "family": "dipole layers between amorphous silica and largely crystalline hafnia", "design": {"dopant": "Sr", "codopant": "Ho", "share": 25}, "added_cations_1e14_per_cm2": {"Ho": 1.81, "Sr": 5.44}, "method": "Learned potentials made this structure. NEP89 quenched the two films, and PET-MAD relaxed them, and then, with every mass set to 25 u, melted the middle of the stack at 5000 K, held it at 3200 K for 4.5 ps, cooled it to 1400 K in 9 ps and then to 100 K, and relaxed it. r²SCAN in our DFT code at 500 eV (PAW, Γ point, dipole correction) then relaxed it for up to 12 steps, towards 0.12 eV/Å. Atoms tagged 0 stayed where the potentials put them, and those tagged 2 moved as one body. The undoped stacks' and crystalline oxides' values were calculated beforehand in our DFT code, with the same PAW files. A threshold shift is the vacuum step of a blank, which is the same stack with a layer of HfO₂, less this stack's. The learned potential is poor for open 4f shells, so it melted Y in place of Ho, and only the DFT relaxation tells the two apart. There Ho is trivalent, with its 4f electrons held in the core, so their levels are left out of the gap.", "check_against_measurements": "This method missed its check: for six elements, differences between mean shifts were 0.32 V off, where 0.25 was allowed and predicting no change gives 0.44. That supports a large change's direction, and not its size. The other quantities are unchecked. No measured shift was compared for Ho. Measured with Sr alone, in other stacks: the most negative of five caps of unknown dose (Kirsch et al., Applied Physics Letters, 2008), whose shifts were 0.25 to 0.6 V in size (Sivasubramani et al., VLSI Symposium 2007).", "limits": "There is no silicon channel, gate metal or fixed charge, and the layer was put at the interface by hand. The potentials have no explicit long-range electrostatics. PET-MAD's energies favour large dipoles more than r²SCAN's do, so it probably exaggerates differences between layers. The slab's free faces can set its gap. The melt's height is fixed by an assumed volume for each oxide, which the added thickness mostly repeats.", "note": "This is one small glass. Its step scatters from glass to glass by 0.6 to 1.2 V, depending on the layer, so only the mean of many is a prediction. A state's shares are as our DFT code divides it among the atoms, and another division would give other shares.", "caution": "Some of these results are doubtful; see the notes after them.", "zero_of_the_shifts": "The blank only adds HfO₂ to HfO₂, which should shift nothing, yet its vacuum step lies 0.26 ± 0.05 V from that of the stack with no layer, for an unknown cause. So the zero of these shifts is unsure by about that much, and those from the blank were mostly more negative than the measured ones.", "threshold_shift_of_all_cells_V": {"mean": -0.954, "standard_error": 0.081, "cells": 128, "mean_from_the_stack_with_no_layer": -0.689}, "r2SCAN": {"vacuum_step_hafnia_less_silica_eV": -1.261, "slab_gap_eV": 3.448, "highest_filled_state_shares": {"O": 0.95, "Si": 0.04, "Hf": 0.0, "Ho": 0.0, "Sr": 0.01}, "lowest_empty_state_shares": {"O": 0.58, "Si": 0.03, "Hf": 0.27, "Ho": 0.01, "Sr": 0.11}, "threshold_shift_V": -0.53, "largest_force_left_eV_per_angstrom": 0.101, "dopants": {"Ho": {"effective_coordination_number": 5.84, "oxygen_bond_angstrom": 2.26, "share_of_its_oxygens_on_Si": 0.08, "share_of_its_oxygens_on_Hf": 1.0}, "Sr": {"effective_coordination_number": 5.35, "oxygen_bond_angstrom": 2.519, "share_of_its_oxygens_on_Si": 0.74, "share_of_its_oxygens_on_Hf": 0.3}}, "Si_O_Si_bridges": 42, "oxygens_on_one_Si": 12, "O_O_bonds": 0}, "structure_from_the_learned_potentials": {"cell_angstrom": [10.5, 10.5, 29.0], "elements": "O O Si O Si O Si O O O O Si O Si O O Si O O O O O O Si O O O O Si O O O Si Si Si O O Si O O Si O Si O O Si Si O O Si O Si Si O Si Si O O O O O O O O O O O Si O O Si Si Hf O O Hf O Hf Hf O O O O O O Hf O Hf O O O O O Hf Hf O Hf Hf O O Hf Hf O O Hf Hf Hf O O Hf O Hf O O O O O O Hf Hf O O O Hf O Hf O O O O O O O O O O O O Hf O O O Hf Hf O Ho O Sr Sr Sr O O Sr O O Ho O O Sr Sr O", "tags": "11100011000100101010111111001111011110100100110001010000101110011011010122222211221222221121222212211121121121211122221212121121112111112112112111111111111111111", "positions_angstrom": [[6.811, 2.51, 10.415], [3.064, 5.69, 9.993], [0.659, 7.596, 11.209], [10.055, 2.446, 8.922], [4.059, 4.326, 5.972], [10.076, 6.903, 7.764], [3.065, 6.048, 11.603], [6.254, 0.288, 12.057], [9.13, 8.247, 5.885], [6.52, 6.773, 7.727], [8.006, 0.011, 5.817], [5.851, 6.23, 10.815], [5.602, 4.932, 5.906], [1.937, 6.441, 5.664], [1.111, 7.505, 9.688], [5.473, 0.71, 6.555], [6.365, 2.634, 16.662], [7.048, 4.171, 7.959], [10.019, 6.623, 18.143], [9.766, 10.467, 7.67], [9.12, 0.372, 10.142], [5.632, 7.607, 9.962], [4.416, 1.226, 10.443], [3.864, 1.99, 9.127], [0.484, 2.316, 13.62], [10.056, 6.512, 11.763], [3.003, 5.303, 5.126], [2.064, 6.485, 7.289], [10.073, 0.072, 11.439], [2.238, 3.575, 15.104], [1.0, 4.599, 8.821], [7.32, 6.205, 11.583], [3.913, 1.186, 6.399], [8.798, 5.426, 11.586], [6.3, 3.54, 9.23], [4.676, 6.309, 11.961], [2.101, 7.365, 11.939], [9.46, 9.825, 6.18], [8.851, 4.504, 12.876], [7.665, 1.368, 8.012], [1.809, 9.397, 5.922], [8.099, 8.007, 9.672], [6.841, 5.403, 6.904], [6.835, 9.361, 7.931], [10.468, 8.999, 11.48], [10.454, 3.772, 9.752], [6.793, 7.977, 8.786], [0.389, 10.054, 5.396], [3.007, 0.001, 5.689], [2.012, 2.152, 14.437], [3.948, 2.685, 5.68], [2.648, 4.581, 8.856], [1.074, 7.456, 8.125], [0.328, 6.162, 5.359], [9.141, 1.09, 8.686], [9.542, 6.713, 6.237], [9.149, 0.277, 12.697], [3.537, 4.511, 7.453], [5.156, 2.697, 8.481], [5.499, 2.625, 12.668], [9.13, 4.642, 10.176], [3.166, 1.264, 7.844], [1.465, 8.93, 7.484], [2.577, 4.998, 12.676], [5.721, 4.84, 10.027], [2.218, 7.992, 5.16], [0.97, 0.88, 11.326], [5.72, 1.656, 11.394], [8.254, 5.712, 6.124], [2.87, 3.148, 9.622], [6.946, 0.243, 7.061], [1.263, 2.248, 12.126], [9.86, 8.85, 23.436], [2.857, 2.352, 21.868], [8.106, 4.756, 23.863], [8.109, 0.942, 22.348], [9.855, 2.354, 21.865], [4.608, 0.942, 22.351], [6.258, 7.71, 16.384], [4.87, 9.172, 16.011], [2.857, 7.6, 21.851], [1.109, 9.994, 23.868], [8.19, 9.04, 19.985], [8.112, 9.998, 23.869], [9.859, 5.073, 22.049], [6.359, 8.851, 23.44], [6.357, 10.327, 22.059], [1.11, 6.188, 22.331], [8.046, 6.312, 16.538], [8.071, 3.731, 19.836], [4.605, 9.998, 23.874], [9.965, 4.089, 18.109], [9.864, 7.6, 21.849], [2.859, 3.606, 23.449], [6.358, 3.609, 23.444], [8.106, 2.312, 23.82], [4.43, 5.101, 17.706], [9.857, 3.607, 23.447], [9.86, 10.327, 22.053], [7.369, 3.736, 17.243], [6.248, 7.728, 19.749], [1.091, 0.031, 18.561], [4.61, 2.31, 23.825], [2.682, 1.155, 18.141], [8.26, 5.207, 18.288], [1.109, 0.941, 22.347], [9.861, 2.654, 19.712], [1.13, 6.489, 20.191], [1.108, 7.552, 23.807], [9.865, 7.874, 19.777], [1.109, 4.75, 23.865], [1.129, 5.172, 18.614], [2.821, 6.538, 18.076], [4.606, 8.967, 19.651], [6.359, 5.074, 22.043], [8.111, 7.558, 23.802], [6.354, 2.353, 21.864], [2.86, 5.071, 22.051], [2.881, 7.835, 19.668], [8.109, 6.191, 22.329], [2.548, 9.125, 17.964], [4.61, 4.755, 23.865], [8.125, 6.462, 20.048], [2.858, 8.849, 23.439], [9.761, 9.189, 17.848], [9.414, 7.734, 16.335], [1.104, 2.307, 23.822], [4.762, 1.262, 20.155], [0.44, 7.168, 15.312], [8.052, 1.172, 20.154], [6.36, 7.604, 21.85], [1.037, 9.02, 19.949], [6.126, 6.42, 18.173], [1.002, 1.201, 20.204], [1.03, 3.8, 20.052], [2.683, 4.097, 17.999], [4.612, 7.557, 23.802], [6.67, 9.017, 17.988], [6.363, 2.544, 19.805], [2.858, 10.325, 22.055], [5.023, 3.878, 19.266], [9.813, 1.184, 18.231], [4.609, 6.19, 22.33], [8.151, 10.426, 18.549], [0.652, 3.432, 11.205], [2.967, 2.65, 19.66], [4.943, 3.429, 16.518], [8.098, 2.252, 13.393], [2.742, 7.897, 15.901], [4.414, 4.295, 14.068], [2.528, 0.789, 15.064], [4.766, 6.276, 15.936], [7.689, 8.88, 11.818], [6.67, 1.845, 15.313], [2.725, 2.184, 12.845], [4.467, 10.373, 18.004], [4.556, 6.538, 20.24], [7.82, 8.522, 15.362], [0.54, 5.048, 13.975], [4.858, 0.541, 14.193], [6.422, 1.428, 17.921]]}, "structure_after_r2SCAN": {"cell_angstrom": [10.5, 10.5, 29.0], "elements": "O O Si O Si O Si O O O O Si O Si O O Si O O O O O O Si O O O O Si O O O Si Si Si O O Si O O Si O Si O O Si Si O O Si O Si Si O Si Si O O O O O O O O O O O Si O O Si Si Hf O O Hf O Hf Hf O O O O O O Hf O Hf O O O O O Hf Hf O Hf Hf O O Hf Hf O O Hf Hf Hf O O Hf O Hf O O O O O O Hf Hf O O O Hf O Hf O O O O O O O O O O O O Hf O O O Hf Hf O Ho O Sr Sr Sr O O Sr O O Ho O O Sr Sr O", "tags": "11100011000100101010111111001111011110100100110001010000101110011011010122222211221222221121222212211121121121211122221212121121112111112112112111111111111111111", "positions_angstrom": [[6.854, 2.499, 10.339], [3.059, 5.75, 9.911], [0.634, 7.611, 11.198], [10.055, 2.446, 8.922], [4.059, 4.326, 5.972], [10.076, 6.903, 7.764], [3.034, 6.092, 11.515], [6.317, 0.262, 11.934], [9.13, 8.247, 5.885], [6.52, 6.773, 7.727], [8.006, 0.011, 5.817], [5.825, 6.245, 10.771], [5.602, 4.932, 5.906], [1.937, 6.441, 5.664], [1.094, 7.522, 9.685], [5.473, 0.71, 6.555], [6.153, 2.574, 16.364], [7.048, 4.171, 7.959], [9.746, 6.634, 17.768], [9.766, 10.467, 7.67], [9.119, 0.382, 10.143], [5.591, 7.607, 9.914], [4.435, 1.192, 10.382], [3.86, 2.002, 9.111], [0.476, 2.325, 13.558], [10.034, 6.513, 11.722], [3.003, 5.303, 5.126], [2.064, 6.485, 7.289], [10.073, 0.081, 11.43], [2.182, 3.677, 14.981], [0.999, 4.593, 8.787], [7.284, 6.204, 11.552], [3.913, 1.186, 6.399], [8.762, 5.442, 11.509], [6.288, 3.548, 9.211], [4.637, 6.331, 11.913], [2.1, 7.42, 11.91], [9.46, 9.825, 6.18], [8.808, 4.478, 12.768], [7.665, 1.368, 8.012], [1.809, 9.397, 5.922], [8.076, 7.992, 9.707], [6.841, 5.403, 6.904], [6.835, 9.361, 7.931], [10.452, 9.005, 11.498], [10.432, 3.791, 9.712], [6.793, 7.977, 8.786], [0.389, 10.054, 5.396], [3.007, 0.001, 5.689], [1.992, 2.222, 14.378], [3.948, 2.685, 5.68], [2.644, 4.586, 8.835], [1.074, 7.456, 8.125], [0.328, 6.162, 5.359], [9.141, 1.09, 8.686], [9.542, 6.713, 6.237], [9.181, 0.285, 12.71], [3.537, 4.511, 7.453], [5.141, 2.716, 8.459], [5.508, 2.598, 12.532], [9.113, 4.684, 10.093], [3.166, 1.264, 7.844], [1.465, 8.93, 7.484], [2.493, 5.01, 12.516], [5.694, 4.83, 10.024], [2.218, 7.992, 5.16], [0.977, 0.879, 11.29], [5.766, 1.621, 11.283], [8.254, 5.712, 6.124], [2.886, 3.17, 9.632], [6.946, 0.243, 7.061], [1.25, 2.261, 12.067], [9.582, 8.913, 23.067], [2.578, 2.415, 21.499], [7.827, 4.819, 23.494], [7.83, 1.005, 21.979], [9.576, 2.418, 21.496], [4.329, 1.005, 21.982], [6.006, 7.658, 16.009], [4.623, 9.132, 15.677], [2.578, 7.663, 21.482], [0.83, 10.057, 23.499], [7.942, 9.096, 19.639], [7.833, 10.062, 23.5], [9.58, 5.136, 21.68], [6.08, 8.914, 23.071], [6.078, 10.39, 21.69], [0.832, 6.251, 21.962], [7.773, 6.311, 16.184], [7.797, 3.772, 19.484], [4.326, 10.061, 23.505], [9.71, 4.094, 17.744], [9.585, 7.664, 21.48], [2.58, 3.669, 23.08], [6.079, 3.672, 23.075], [7.828, 2.376, 23.451], [4.154, 5.066, 17.343], [9.578, 3.67, 23.078], [9.581, 10.39, 21.684], [7.166, 3.69, 16.897], [5.967, 7.734, 19.365], [0.817, 0.064, 18.196], [4.331, 2.374, 23.456], [2.419, 1.165, 17.832], [7.994, 5.215, 17.936], [0.83, 1.004, 21.978], [9.582, 2.677, 19.348], [0.856, 6.536, 19.818], [0.83, 7.615, 23.438], [9.592, 7.905, 19.402], [0.83, 4.813, 23.496], [0.863, 5.182, 18.277], [2.574, 6.548, 17.705], [4.343, 8.996, 19.211], [6.08, 5.137, 21.674], [7.833, 7.621, 23.433], [6.075, 2.416, 21.495], [2.582, 5.134, 21.682], [2.611, 7.868, 19.283], [7.83, 6.254, 21.96], [2.266, 9.142, 17.575], [4.331, 4.818, 23.496], [7.85, 6.512, 19.668], [2.58, 8.912, 23.07], [9.461, 9.2, 17.448], [9.137, 7.748, 15.957], [0.826, 2.37, 23.452], [4.476, 1.304, 19.81], [0.184, 7.186, 14.989], [7.785, 1.217, 19.791], [6.082, 7.667, 21.481], [0.756, 9.059, 19.568], [5.848, 6.381, 17.814], [0.728, 1.248, 19.832], [0.748, 3.831, 19.71], [2.416, 4.098, 17.693], [4.333, 7.62, 23.433], [6.459, 8.969, 17.598], [6.086, 2.559, 19.46], [2.58, 10.388, 21.686], [4.753, 3.893, 18.912], [9.533, 1.194, 17.869], [4.33, 6.253, 21.961], [7.868, 10.436, 18.193], [0.606, 3.444, 11.171], [2.695, 2.66, 19.317], [4.749, 3.383, 16.19], [8.036, 2.238, 13.306], [2.504, 7.879, 15.538], [4.365, 4.285, 13.813], [2.516, 0.865, 15.005], [4.53, 6.245, 15.564], [7.728, 8.843, 11.943], [6.504, 1.707, 15.08], [2.718, 2.23, 12.778], [4.156, 10.383, 17.589], [4.28, 6.59, 19.873], [7.54, 8.432, 14.863], [0.457, 5.009, 13.82], [4.723, 0.456, 13.91], [6.14, 1.396, 17.62]]}, "notes_on_the_results": {"known_limit": "Where our DFT code holds a lanthanide's 4f shell in the core, it uses pslibrary's PAW files with an added f projector. That projector was set by agreement with VASP, so a repeat in VASP isn't wholly independent. "}, "run_times": ["melt and quench of 2 cells with the learned potential PET-MAD, 64 runs (161 atoms): 2,515 to 6,656 s each on 4 vCPUs (AMD EPYC, Intel Xeon).", "r²SCAN relaxation in our DFT code, 128 runs (161 atoms): 128 to 1,848 s each on 16 vCPUs (AMD EPYC, Intel Xeon).", "HSE06 single point in our DFT code, 4 runs (161 atoms): 502 to 836 s each on 16 vCPUs (AMD EPYC, Intel Xeon)."]}